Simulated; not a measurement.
{"formula": "Ni6CuB2", "space_group": "Immm", "property": "orbital make-up of the electronic states", "method": {"name": "r²SCAN, with Löwdin's projections of the states", "program": "our DFT code", "known_error": "In our tests on 61 crystals, our DFT code and VASP agreed within 0.05 eV on a centre and 1 point on a share nine times in ten, but another choice of orbitals often changes a share by 10 to 60% of itself, and typically moves a centre by 0.1 eV, or by 0.3 for an early metal's d and 0.7 for a metal's p."}, "notes": ["Our DFT code projects the states on free atoms' orbitals, made orthogonal by Löwdin's method, and our own script averages over energy, so counts and shares are approximate.", "A shell's centre is the mean energy of the middle 80% of its filled states, over all its element's atoms, and its marks are the means around their 10% and 90% points. Its count includes its share of the bonds, so a formally empty shell has one too.", "Energies are from the Fermi level, and states are counted down to −12 eV, or −17 for B 2p. A shell may have gaps between its marks, so its centre is a mean and needn't be a level. Weight in a distant band can pull a mark far out, and the centre too.", "Densities of states are of both spins, and are converged to about 5%, except beside narrow peaks and in dips. Those at the Fermi level are averaged over about 0.1 eV, so beside a steep edge they take in its tail.", "The rest of the states lies in shells that aren't named, such as most elements' outer s, or in no orbital, as between the atoms. Most metals' empty p shells aren't projected on, so their neighbours' counts and shares take in part of that weight."], "values": {"filled_shells": {"Ni 3d": {"electrons_per_atom": 8.8, "centre_eV": -2.02, "lower_mark_eV": -4.3, "upper_mark_eV": -0.5}, "Cu 3d": {"electrons_per_atom": 9.7, "centre_eV": -3.1, "lower_mark_eV": -4.5, "upper_mark_eV": -1.1}, "B 2p": {"electrons_per_atom": 2.8, "centre_eV": -5.2, "lower_mark_eV": -8.3, "upper_mark_eV": -2.5}}, "states_at_the_fermi_level_per_eV_per_atom": 0.49, "mean_states_per_eV_per_atom_in_ranges_from_the_fermi_level": {"−1.5 to 0 eV": 1.83, "−0.3 to 0 eV": 0.89, "0 to 0.3 eV": 0.44, "0 to 1.5 eV": 0.39}, "shares_at_the_fermi_level_percent": {"Ni 3d": 78, "B 2p": 7, "Cu 3d": 4, "the rest": 12}, "states_at_the_fermi_level_per_eV_per_atom_of_its_element": {"Ni 3d": 0.57, "Cu 3d": 0.18, "B 2p": 0.15}}, "structure": {"cell": {"a": 6.615, "b": 6.824, "c": 7.503}, "sites": [["Ni", "8l", 0, 0.2104, 0.2431], ["Ni", "8m", 0.3046, 0, 0.3251], ["Ni", "8n", 0.2952, 0.1915, 0], ["Cu", "2a", 0, 0, 0], ["Cu", "2c", 0.5, 0.5, 0], ["B", "4g", 0, 0.3376, 0], ["B", "4j", 0.5, 0, 0.1223]], "relaxed_in": "r²SCAN", "starting_structure": "a calculated one from the Alexandria database"}, "ground_state": {"method": "r²SCAN", "program": "our DFT code", "energy_above_hull_meV_per_atom": 71, "magnetic_order": "none"}, "notes_on_the_results": {"notes": ["Within 1.5 eV of the Fermi level the density of states, per eV and atom and averaged over about 0.1 eV, is highest (2.37) at −0.65 eV. Within 1.5 eV of the Fermi level it is lowest (0.31) at +1.15 eV."]}, "run_times": {"this_property": ["Our DFT code, r²SCAN single point with density of states (18 atoms, 8×8×8 k-mesh, 14×14×14 k-mesh for the density of states): 86 s on 16 vCPUs (Intel Xeon)."]}}